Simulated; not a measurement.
{"formula": "Ni3Ti2Te3O16", "space_group": "Cm", "property": "band gap", "method": {"name": "HSE06, without phonons or spin–orbit coupling, but for the values that name the coupling", "program": "dft", "known_error": "In our tests on 44 magnetic insulators of 3d metals, HSE06 missed the measured gap, mostly an edge of absorption, by 0.7 eV on average, and was usually too wide."}, "notes": ["Whether the gap is direct is judged in the zone of the magnetic cell, which is twice as large as the crystal's primitive cell and folds its bands.", "That is with the moments along c, and is only an estimate, since a magnet's band edges may be other states in the two methods.", "The remaining notes are on the crystal's structure and ground state.", "r²SCAN+U can choose the wrong magnetic order, or give one to a crystal that really has none."], "values": {"band_gap_eV": 2.09, "gap_type": "direct", "least_direct_gap_eV": 2.09, "band_gap_with_spin_orbit_eV": 2.09, "sizes_of_the_largest_moments_within_atomic_spheres_μB": {"Ni": 1.71}}, "structure": {"cell": {"a": 10.481, "b": 5.988, "c": 9.229, "beta": 91.16}, "sites": [["Ni", "2a", 0, 0, 0], ["Ni", "4b", 0.0999, 0.2491, 0.4947], ["Ti", "2a", 0.5409, 0, 0.7505], ["Ti", "2a", 0.8595, 0, 0.3032], ["Te", "2a", 0.3516, 0, 0.5043], ["Te", "4b", 0.2515, 0.2508, 0.0075], ["O", "2a", 0.0107, 0, 0.378], ["O", "2a", 0.1744, 0, 0.1156], ["O", "2a", 0.1936, 0, 0.5981], ["O", "2a", 0.327, 0, 0.9001], ["O", "2a", 0.5023, 0, 0.3935], ["O", "2a", 0.6657, 0, 0.6345], ["O", "2a", 0.6854, 0, 0.1275], ["O", "2a", 0.8232, 0, 0.8901], ["O", "4b", 0.0978, 0.2525, 0.8973], ["O", "4b", 0.277, 0.25, 0.3899], ["O", "4b", 0.3996, 0.2776, 0.1243], ["O", "4b", 0.4394, 0.2105, 0.6364]], "relaxed_in": "r²SCAN+U (U = 2.4 eV on Ni and 1.4 eV on Ti)", "starting_structure": "a calculated one from the Alexandria database"}, "ground_state": {"method": "r²SCAN+U", "program": "dft", "energy_above_hull_meV_per_atom": 141, "band_gap_eV": 1.14, "band_gap_with_spin_orbit_eV": 1.14, "magnetic_order": "antiferromagnetic"}, "notes_on_the_results": {"notes": ["Spin–orbit coupling doesn't change the gap in r²SCAN+U on this structure, and so is taken not to change HSE06's."]}, "run_times": {"this_property": ["HSE06 single point with band energies (48 atoms, 18 k-points, bands at 6 k-points, spin-polarised): 2.1 min on 32 vCPUs (AMD EPYC)."]}}